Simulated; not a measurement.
{"formula": "Hg3SeS2", "space_group": "Cmc2_1", "property": "lattice thermal conductivity", "of": {"temperature_K": 300}, "method": {"name": "the phonons' Boltzmann equation with three-phonon, four-phonon and isotope scattering but none by electrons, and wave-like tunnelling between branches, on forces from r²SCAN+rVV10", "program": "The DFT code, phono3py 4.13 and FourPhonon 1.3, with our own scripts for the force constants", "known_error": "In our tests near 300 K, some in PBEsol, crystals that were too anharmonic for this method or had imaginary modes came out at 0.3 to 4 times the measured value."}, "notes": ["Se and S are ordered here on sites with like surroundings, over which a real sample may mix them at random. The conductivity is the ordered model's. Scattering by disorder is left out, so the disordered alloy's may be several times lower, above all where it mixes unlike masses.", "An element's sites are numbered in the order in which the structure lists them.", "The supercells' electrons are smeared by 0.2 eV, which weakens any anomaly that comes from the Fermi surface.", "Wavevectors q are in the reciprocal axes of the conventional cell.", "The values leave out spin–orbit coupling."], "caution": "Some of these results are doubtful; see the notes after them.", "values": {"conductivity_W_per_m_K": null}, "structure": {"cell": {"a": 12.68, "b": 7.314, "c": 6.909}, "sites": [["Hg", "4a", 0, 0.1765, 0], ["Hg", "8b", 0.1714, 0.338, 0.4805], ["Se", "4a", 0, 0.1703, 0.613], ["S", "8b", 0.1686, 0.3351, 0.1106]], "relaxed_in": "r²SCAN+rVV10", "starting_structure": "a calculated one from the Alexandria database"}, "ground_state": {"method": "r²SCAN+rVV10", "program": "dft", "energy_above_hull_meV_per_atom": 40, "magnetic_order": "none"}, "notes_on_the_results": {"notes": ["The conductivity isn't settled, since at 300 K the calculated widths of its phonons are on average 17.1% of their frequencies, counting none as over 100%, and we trust this perturbation theory only up to 8%. Without four-phonon scattering, whose calculated rates are unsure once they are so high, the mean width would be 5.5%. The fitted force constants give no imaginary phonon.", "The solution itself came to 0.36 W/(m K), as a mean over directions. That and the figures below may be far off, and count as no values. In our tests, crystals that were too anharmonic mostly came out at 0.4 to 0.9 times their measured conductivities, but CuI at 4 times. The force constants were fitted to the forces in 118 randomly displaced supercells, without the long-range forces of Born charges, which need a gap.", "By direction, the solution came to 0.33 W/(m K) along a, 0.36 along b and 0.39 along c.", "In r²SCAN+rVV10 the crystal has no gap, or one of under 0.1 eV. Heat that electrons carry, which is most of a good metal's, is left out, and so is their scattering of phonons. In our test, InAs, InSb and black phosphorus, whose calculated gaps are under 0.1 eV, came within 13% of their measured conductivities. Cu, TiC and θ-TaN came within 15% of the lattice's part in published calculations that have that scattering, but W was 4 times as high. Al was about 2 to 3.5 times as high as published even without it. TiN, HfN, TaC and NbC, which were checked for their high values, were 4 to 9 times as high as published lattice parts.", "The heat capacity is 1.48 MJ/(m³ K). In displacements as large as classical thermal motion's, the cubic forces are 27% of the harmonic ones. The strongest bonds set that figure, which says little of a loosely held atom. Over all the modes, most of which carry little heat, the phonons' widths are on average 17.1% of their frequencies, and would be 5.5% without four-phonon scattering. Four-phonon collisions make 50% of the scattering of those that carry the heat.", "Half of the heat is carried by phonons below 60 cm⁻¹, and nine tenths below 86, in a spectrum that reaches 278 and whose widest gap runs from 95 to 135. Half is carried by free paths of over 2.7 nm, in modes that hold 2.3% of the heat capacity. Half is carried by phonons that are faster than 1.2 km/s, and half by those that live longer than 1.9 ps. These medians follow whichever modes still carry the heat, so more scattering can raise them.", "By frequency, in steps of 20 cm⁻¹ from zero, the shares of the heat are 25, 10, 15, 29, 15, 0, 0 and 1%, with 4% above 160. By branch, counted from the lowest at each wavevector, the first 6 carry 11, 12, 2, 1, 1 and 1%, and the other 30 together 72%.", "These are the 8 modes with the largest shares of the heat on this mesh of 810 wavevectors, each with its number of equivalent wavevectors, its frequency, speed and lifetime, and their joint share: branch 2 at q = (0, 1/9, 1/9), ×4, 10 cm⁻¹, 1.3 km/s, 19 ps, 1.5%; branch 1 at q = (1/5, 1/9, 1/9), ×8, 10 cm⁻¹, 1.0 km/s, 15 ps, 1.4%; branch 1 at q = (0, 1/9, 1/9), ×4, 8 cm⁻¹, 1.1 km/s, 23 ps, 1.3%; branch 2 at q = (1/5, 0, 0), ×2, 7 cm⁻¹, 1.3 km/s, 27 ps, 1.3%; branch 2 at q = (0, 1/9, 0), ×2, 6 cm⁻¹, 1.2 km/s, 33 ps, 1.2%; branch 1 at q = (1/5, 0, 1/9), ×4, 9 cm⁻¹, 1.2 km/s, 17 ps, 1.2%; branch 2 at q = (0, 0, 1/9), ×2, 6 cm⁻¹, 1.1 km/s, 30 ps, 1.1%; branch 2 at q = (1/5, 1/9, 1/9), ×8, 11 cm⁻¹, 1.1 km/s, 9.4 ps, 1.1%. The modes nearest Γ also stand for the longer waves that the mesh misses, so their shares, and those of the lowest frequencies, depend on the mesh. The four-phonon rates are sampled at random, so the lifetime and share of a mode that is scattered mostly that way can be far off.", "It would be 144% higher without four-phonon scattering, the same with one isotope of each element, and the same by relaxation times, which treat every collision as resisting the flow. The rise without four-phonon scattering is more than those collisions' share suggests, partly since it rests on modes with little other scattering, which are sampled coarsely. Tunnelling between modes gives 44% of it, or 0.16 W/(m K), which is left out of the shares of the heat above. Our own correction for the longest sound waves, which phono3py's mesh samples poorly, gives 4% of the conductivity. In grains of 100 nm, whose walls scatter every phonon, it is 0.35 W/(m K), or 97% as much. Of the heat in those grains, tunnelling aside, half is carried below 61 cm⁻¹ and nine tenths below 87, and the lowest three branches carry 22%. With the bulk crystal's tunnelling, the conductivity within such a grain is 0.32 W/(m K) along a, 0.35 along b and 0.38 along c. Tunnelling isn't calculated again for the mean values without four-phonon scattering, with one isotope of each element and in grains, but is held at 0.16 W/(m K).", "By the fitted force constants, the lowest optical mode at Γ is 18 cm⁻¹, moving the atoms mostly along b, with 87% of its kinetic energy on Hg (46% on Hg1 and 41% on Hg2); and the lowest mode of the waves that double the cell, at q = (0, 0, 1/2), is 7 cm⁻¹, with 87% of its kinetic energy on Hg (45% on Hg2 and 43% on Hg1) and 10% on Se. Under 40 cm⁻¹ the fit can be off by tens of cm⁻¹, and can hide a weak instability.", "At 300 K its phonons are strongly damped. Heat then also shifts their frequencies, which is left out, and can change the value by a third or more.", "Its harmonic spectrum, by frozen waves, leaves it unsettled whether any mode is imaginary.", "The remaining notes are on the crystal's structure and ground state.", "The ground state's bands, in r²SCAN+rVV10, touch or overlap only slightly, and that functional can close a real gap."]}, "run_times": {"this_property": ["Drawing of randomly displaced supercells: 2 s on 4 vCPUs (AMD EPYC).", "r²SCAN+rVV10 single point, 122 runs: from 21 s (36 atoms, 16 k-points) to 2.0 min (60 atoms, 36 k-points) on 16 vCPUs, summing to 96 min.", "phono3py and FourPhonon, phonon Boltzmann transport with three-phonon scattering and randomly sampled four-phonon processes, after a fit of force constants to given forces (12 atoms, 810 three-phonon q-points): 4.6 min on 16 vCPUs (AMD EPYC).", "Together these used 27 vCPU-hours."]}}